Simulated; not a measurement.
{"formula": "Na3Sr3Sb2As", "space_group": "P-62m", "property": "spin–orbit splittings at the band edges", "method": {"name": "r²SCAN with spin–orbit coupling", "program": "dft", "known_error": "In our tests on 11 semiconductors with no atom heavier than tellurium, r²SCAN's split-off energies were typically 5% under the measured ones (in Carrier and Wei, arXiv:cond-mat/0403409), while its gaps are usually too narrow, and its spin splittings have had only one test against measurement (Sakano et al., arXiv:1205.3005)."}, "notes": ["The bands, and so the gap, were made self-consistent with spin–orbit coupling, with no atom moved.", "The remaining notes are on the crystal's structure and ground state.", "The gap in r²SCAN+rVV10 is typically 20 to 30% too narrow, by our tests."], "caution": "Some of these results are doubtful; see the notes after them.", "structure": {"cell": {"a": 8.096, "c": 4.758}, "sites": [["Na", "3f", 0.2338, 0, 0], ["Sr", "3g", 0.5973, 0, 0.5], ["Sb", "2c", "1/3", "2/3", 0], ["As", "1b", 0, 0, 0.5]], "relaxed_in": "r²SCAN+rVV10", "starting_structure": "a calculated one from the Open Quantum Materials Database"}, "values": {"r²SCAN_gap_without_the_coupling_eV": 1.59, "r²SCAN_gap_with_the_coupling_eV": 1.5, "valence_top_at": "Γ", "conduction_bottom_at": "Γ", "valence_spin_splitting_meV": 0, "valence_spin_splitting_coefficient_α_eV_Å": "under 0.05", "conduction_spin_splitting_meV": 0, "conduction_spin_splitting_coefficient_α_eV_Å": "under 0.05"}, "ground_state": {"method": "r²SCAN+rVV10", "program": "dft", "energy_above_hull_meV_per_atom": 9, "magnetic_order": "none"}, "notes_on_the_results": {"notes": ["Without the coupling, the valence edge at Γ has three levels within 258 meV. With it, the second pair of levels there lies 218 meV lower than the first, and the third 491 meV lower. The closest fit to one threefold level has a split-off energy of 333 meV. That doesn't count as a value, since without the coupling another level lies only 149 meV beyond them, and may be among those pairs.", "Without the coupling, the conduction edge isn't a threefold level that lies clear of the other bands, so it gets no split-off energy.", "Spins at the valence edge: the band's two branches lie within 1 meV of each other. Near Γ they have no splitting that is linear in k, or one with a coefficient under 0.05 eV Å.", "Spins at the conduction edge: the band's two branches lie within 1 meV of each other. Near Γ they have no splitting that is linear in k, or one with a coefficient under 0.05 eV Å."]}, "run_times": {"this_property": ["r²SCAN single point, 2 runs (9 atoms): 8 s (45 k-points) and 12 s (200 k-points) on 4 vCPUs (Intel Xeon).", "r²SCAN single point with band energies, 2 runs (9 atoms, 45 k-points): 11 s (bands at 3 k-points) and 22 s (bands at 49 k-points) on 4 vCPUs (Intel Xeon).", "r²SCAN+SOC single point with band energies (9 atoms, 45 k-points, with a search for the band edges over many further k-points): 17 s on 16 vCPUs (AMD EPYC).", "Together these used 8.1 vCPU-minutes."]}}